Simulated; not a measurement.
{"formula": "BiAlTeCl4", "space_group": "I-4", "property": "piezoelectric response", "method": {"name": "r²SCAN+rVV10, from the Berry phases and stresses of strained cells, the Born charges and the vibrations at Γ, at 0 K, with the response to a field in r²SCAN", "program": "dft", "known_error": "In our tests of r²SCAN on three crystals like wurtzite, d₃₃ was 2 to 20% from the measured one, and a soft crystal's coefficients, or those whose electrons' and atoms' parts largely cancel, can be much further off."}, "notes": ["The coefficients are the independent ones of one domain, in Voigt's notation, with x along a and y in the plane of a and b. e is for a held strain, and d for a free crystal. Both change sign in the inverted crystal.", "The remaining notes are on the crystal's structure and ground state.", "Without spin–orbit coupling, the gap in r²SCAN+rVV10 of a compound of Pb, Bi or Po can be far wider than the real one, as it is in PbTe and Bi₂Te₃.", "With spin–orbit coupling a gap in r²SCAN+rVV10 is usually too narrow, so it needn't be nearer the real one than the gap without."], "caution": "Some of these results are doubtful; see the notes after them.", "structure": {"cell": {"a": 12.208, "c": 11.465}, "sites": [["Bi", "8g", 0.0581, 0.1652, 0.1242], ["Al", "8g", 0.0728, 0.2997, 0.4576], ["Te", "8g", 0.0556, 0.1585, 0.8612], ["Cl", "8g", 0.0487, 0.1366, 0.3877], ["Cl", "8g", 0.0781, 0.6326, 0.5142], ["Cl", "8g", 0.112, 0.6477, 0.1848], ["Cl", "8g", 0.1845, 0.2947, 0.6028]], "relaxed_in": "r²SCAN+rVV10", "starting_structure": "a measured one from the Crystallography Open Database"}, "values": {"largest_longitudinal_e_C_per_m2": 0.04, "largest_longitudinal_d_pC_per_N": 1.9, "largest_shear_d_pC_per_N": null, "size_of_hydrostatic_d_pC_per_N": 0.0, "largest_longitudinal_g_mV_m_per_N": 23.6, "largest_thickness_coupling_k2_percent": 0.1, "largest_shear_thickness_coupling_k2_percent": 0.4, "largest_clamped_film_e31f_C_per_m2": 0.1, "largest_harvesting_figure_GPa": 0.12, "e_C_per_m2": {"e14": -0.01, "e15": 0.0, "e31": 0.07, "e36": 0.07}, "d_pC_per_N": null, "elastic_constants_GPa": {"C11": 33.1, "C12": 11.9, "C13": 11.7, "C33": 22.8, "C44": 5.0, "C66": 7.8, "C16": 0.0}}, "ground_state": {"method": "r²SCAN+rVV10", "program": "dft", "energy_above_hull_meV_per_atom": 10, "magnetic_order": "none"}, "notes_on_the_results": {"notes": ["Strain coefficients, for a free crystal, as calculated but too unsure to count: d₁₄ = −1.4, d₁₅ = 0.8, d₃₁ = 3.1 and d₃₆ = 9.0 pC/N.", "The longitudinal e is largest in size along (x, y, z) = (−0.26, 0.77, 0.58), at −0.04 C/m². Of that, 0.00 comes from the electrons with the atoms held, and −0.04 from the atoms' shifts.", "A plate's most nearly longitudinal thickness vibration has a coupling k² of up to 0.1%, with the plate's normal along (x, y, z) = (−0.27, 0.72, 0.63). Along it, the static permittivity with the cell held is 9.1, and the stiffness against stretching is 26 GPa. A shear thickness vibration's k² is up to 0.4%, with the normal along (x, y, z) = (0.29, 0.51, 0.81). Its motion is along (x, y, z) = (0.95, −0.16, −0.26), with an e of 0.04 C/m² in size and a stiffness at zero field of 6.5 GPa. The static permittivity along that normal is 9.0.", "In a film that its substrate holds in the plane, the transverse coefficient e₃₁,f, which is the charge on its faces for a stretch in the plane, is up to 0.10 C/m² in size, with the film's normal along (x, y, z) = (−0.11, 0.31, 0.95). With that normal, e₃₁,f is +0.10 C/m² for a stretch along (x, y, z) = (0.91, 0.41, −0.02), against −0.06 for one across that. Of the +0.10, 0.00 comes from the electrons with the atoms held, and +0.10 from the atoms' shifts, to which the vibration at 124 cm⁻¹ (54% Cl, 31% Te and 14% Bi, by kinetic energy) gives +0.12. The harvesting figure e₃₁,f²/ε is up to 0.12 GPa, with the normal along (x, y, z) = (−0.11, 0.29, 0.95), where the film's relative permittivity is 8.9.", "The strain coefficients d are too unsure to count one by one, since together they would change by more than a quarter with C₁₁, C₂₂, … C₆₆ each 1 GPa stiffer and the vibrations stiffer by their likely error. Most of that change comes from the vibrations, the lowest of which is at 28 cm⁻¹. So stiffened, the largest shear coefficient would be 7.7 pC/N. The largest longitudinal d is less sensitive, and is 1.9 pC/N in size, with the field along (x, y, z) = (−0.27, 0.77, 0.58). A plate's largest voltage coefficient g is less sensitive, and is 23.6 mV m/N in size, with the field along (x, y, z) = (−0.27, 0.77, 0.58). The crystal isn't polar, so an equal pressure on all sides gives no polarisation.", "No total e here reaches 0.1 C/m², and two programs' values can differ by 0.02 C/m², so e and the figures that follow from it are rough.", "Those oversensitive figures came out as follows: the largest shear coefficient 10.9 pC/N.", "Spin–orbit coupling more than halves the gap in r²SCAN+rVV10, so these values, which leave it out, may be far off."]}, "run_times": {"this_property": ["r²SCAN+rVV10 finite-difference Γ-point phonons with their ground state (28 atoms, 3×3×3 k-mesh): 7.5 min on 16 vCPUs (AMD EPYC).", "r²SCAN DFPT permittivity and Born charges with their ground state (28 atoms, 3×3×3 k-mesh, further k-points of its own for the field's response): 4 s on one H100 GPU.", "r²SCAN+rVV10 single point with Berry-phase polarisation, 5 runs (28 atoms, 3×3×3 k-mesh): 6.3 to 12 min each on 4 vCPUs (Intel Xeon), summing to 48 min.", "Together these used 5.2 vCPU-hours and 4 s of an H100."]}}